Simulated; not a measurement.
{"series": "Wet etching by NH₂OH, by its O, with 3 further water molecules: Si–OSiH₃, with OH or F on the centre", "what_changes": "the number of F groups on the centre", "about": "These values are gathered from the members' own records, and the series may have further members that aren't given here. A pair of members is compared in the methods that have both. The methods disagree on it if two put it in opposite orders, each by more than any stated margin, and it's otherwise too close to tell if one is within that margin. Signs are counted likewise. A percentage is null where the mean size is within the margin. Agreement between methods doesn't show that they're right.", "quantities": [{"quantity": "the free-energy barrier at 25 °C, in kJ/mol, as the largest rise from the separate reactants, their complex or an intermediate", "methods_and_checks": ["Each cluster is a free molecule, whose name gives the bond that breaks after a dash, or as atoms 1 and 2 of its SMILES, and one step's rate isn't a film's etch rate. The functionals' values are def2-TZVPD single points by PySCF 2.15.1, in SMD water unless another continuum is named, on B3LYP-D4's structures, which a learned potential proposed, and with B3LYP-D4's vibrations. Any CCSD(T) is Psi4 1.11's DLPNO, with MP2's correction to the basis limit and ωB97M-V's solvation. The separate reactants are the cluster alone, and the etchant with its waters, each at 1 mol/L but for water, which is pure. Every method's barrier is along the path whose top is the lowest found by ωB97M-V, though it may start from a minimum beside that path, and every method's highest free energy is on that same path, which needn't be the lowest by the other methods. These calculations missed their check against measurements. ωB97M-V's barriers are 13 kJ/mol (17%) off on average for molecules in water, and order 49 of 53 clearly different pairs rightly, but its differences are about as far off as the measured ones are large. Against films' etch rates it's 27 kJ/mol (30%) off for Si, Ge and their compounds, and 44 (54%) too low for metals' oxides. It orders only 24 of 35 clear pairs of films rightly, and wrongly makes nitride faster than silica in dilute HF, and Ge slower than Si in H₂O₂."], "members": [{"member": "Si(OH)₃–OSiH₃", "note": "Associative.", "ωB97M-V": 86.7, "PBE0-D3(BJ)": 86.4, "r²SCAN-D4": 79.9, "LC-ωPBE-D3(BJ)": 88.5, "ωB97M-V in C-PCM": 88.2}, {"member": "Si(OH)₂F–OSiH₃", "note": "Associative.", "ωB97M-V": 72.9, "PBE0-D3(BJ)": 79.9, "r²SCAN-D4": 70.3, "LC-ωPBE-D3(BJ)": 80.6, "CCSD(T)": 81.7, "ωB97M-V in C-PCM": 77.7}, {"member": "Si(OH)F₂–OSiH₃", "note": "Associative.", "ωB97M-V": 64.0, "PBE0-D3(BJ)": 65.7, "r²SCAN-D4": 57.1, "LC-ωPBE-D3(BJ)": 60.8, "CCSD(T)": 77.9, "ωB97M-V in C-PCM": 70.7}, {"member": "SiF₃–OSiH₃", "note": "Associative.", "ωB97M-V": 37.0, "PBE0-D3(BJ)": 38.1, "r²SCAN-D4": 35.8, "LC-ωPBE-D3(BJ)": 38.5, "CCSD(T)": 50.4, "ωB97M-V in C-PCM": 42.0}], "agreement": {"margin": 4.0, "all methods": {"on_each_member's_sign": {"agree": 4, "disagree": 0}, "on_each_pair's_order": {"agree": 5, "disagree": 0, "too_close_to_tell": 1}}, "PBE0-D3(BJ) against ωB97M-V": {"on_each_member's_sign": {"agree": 4, "disagree": 0}, "on_each_pair's_order": {"agree": 6, "disagree": 0}, "mean_difference": 2.38, "mean_absolute_difference_as_percent_of_the_mean_size": 3.9, "mean_absolute_difference_in_changes_between_members_as_percent_of_their_mean_size": 14.2}, "r²SCAN-D4 against ωB97M-V": {"on_each_member's_sign": {"agree": 4, "disagree": 0}, "on_each_pair's_order": {"agree": 6, "disagree": 0}, "mean_difference": -4.38, "mean_absolute_difference_as_percent_of_the_mean_size": 6.7, "mean_absolute_difference_in_changes_between_members_as_percent_of_their_mean_size": 13.5}, "LC-ωPBE-D3(BJ) against ωB97M-V": {"on_each_member's_sign": {"agree": 4, "disagree": 0}, "on_each_pair's_order": {"agree": 6, "disagree": 0}, "mean_difference": 1.95, "mean_absolute_difference_as_percent_of_the_mean_size": 5.4, "mean_absolute_difference_in_changes_between_members_as_percent_of_their_mean_size": 20.9}, "ωB97M-V in C-PCM against ωB97M-V": {"on_each_member's_sign": {"agree": 4, "disagree": 0}, "on_each_pair's_order": {"agree": 6, "disagree": 0}, "mean_difference": 4.5, "mean_absolute_difference_as_percent_of_the_mean_size": 6.9, "mean_absolute_difference_in_changes_between_members_as_percent_of_their_mean_size": 10.0}, "CCSD(T) against ωB97M-V": {"on_each_member's_sign": {"agree": 3, "disagree": 0}, "on_each_pair's_order": {"agree": 2, "disagree": 0, "too_close_to_tell": 1}, "mean_difference": 12.0, "mean_absolute_difference_as_percent_of_the_mean_size": 20.8, "mean_absolute_difference_in_changes_between_members_as_percent_of_their_mean_size": 14.2}}}, {"quantity": "the path's highest free energy above the separate reactants at 25 °C, in kJ/mol", "methods_and_checks": ["Each cluster is a free molecule, whose name gives the bond that breaks after a dash, or as atoms 1 and 2 of its SMILES, and one step's rate isn't a film's etch rate. The functionals' values are def2-TZVPD single points by PySCF 2.15.1, in SMD water unless another continuum is named, on B3LYP-D4's structures, which a learned potential proposed, and with B3LYP-D4's vibrations. Any CCSD(T) is Psi4 1.11's DLPNO, with MP2's correction to the basis limit and ωB97M-V's solvation. The separate reactants are the cluster alone, and the etchant with its waters, each at 1 mol/L but for water, which is pure. Every method's barrier is along the path whose top is the lowest found by ωB97M-V, though it may start from a minimum beside that path, and every method's highest free energy is on that same path, which needn't be the lowest by the other methods. These calculations missed their check against measurements. ωB97M-V's barriers are 13 kJ/mol (17%) off on average for molecules in water, and order 49 of 53 clearly different pairs rightly, but its differences are about as far off as the measured ones are large. Against films' etch rates it's 27 kJ/mol (30%) off for Si, Ge and their compounds, and 44 (54%) too low for metals' oxides. It orders only 24 of 35 clear pairs of films rightly, and wrongly makes nitride faster than silica in dilute HF, and Ge slower than Si in H₂O₂."], "members": [{"member": "Si(OH)₃–OSiH₃", "ωB97M-V": 86.7, "PBE0-D3(BJ)": 86.4, "r²SCAN-D4": 79.9, "LC-ωPBE-D3(BJ)": 88.5, "ωB97M-V in C-PCM": 88.2}, {"member": "Si(OH)₂F–OSiH₃", "ωB97M-V": 72.9, "PBE0-D3(BJ)": 79.9, "r²SCAN-D4": 70.3, "LC-ωPBE-D3(BJ)": 80.6, "CCSD(T)": 81.7, "ωB97M-V in C-PCM": 77.7}, {"member": "Si(OH)F₂–OSiH₃", "ωB97M-V": 57.1, "PBE0-D3(BJ)": 59.8, "r²SCAN-D4": 44.6, "LC-ωPBE-D3(BJ)": 52.5, "CCSD(T)": 77.9, "ωB97M-V in C-PCM": 70.1}, {"member": "SiF₃–OSiH₃", "ωB97M-V": 26.7, "PBE0-D3(BJ)": 29.4, "r²SCAN-D4": 23.5, "LC-ωPBE-D3(BJ)": 29.2, "CCSD(T)": 38.6, "ωB97M-V in C-PCM": 37.2}], "agreement": {"margin": 4.0, "all methods": {"on_each_member's_sign": {"agree": 4, "disagree": 0}, "on_each_pair's_order": {"agree": 5, "disagree": 0, "too_close_to_tell": 1}}, "PBE0-D3(BJ) against ωB97M-V": {"on_each_member's_sign": {"agree": 4, "disagree": 0}, "on_each_pair's_order": {"agree": 6, "disagree": 0}, "mean_difference": 3.02, "mean_absolute_difference_as_percent_of_the_mean_size": 5.2, "mean_absolute_difference_in_changes_between_members_as_percent_of_their_mean_size": 11.2}, "r²SCAN-D4 against ωB97M-V": {"on_each_member's_sign": {"agree": 4, "disagree": 0}, "on_each_pair's_order": {"agree": 6, "disagree": 0}, "mean_difference": -6.28, "mean_absolute_difference_as_percent_of_the_mean_size": 10.3, "mean_absolute_difference_in_changes_between_members_as_percent_of_their_mean_size": 17.0}, "LC-ωPBE-D3(BJ) against ωB97M-V": {"on_each_member's_sign": {"agree": 4, "disagree": 0}, "on_each_pair's_order": {"agree": 6, "disagree": 0}, "mean_difference": 1.85, "mean_absolute_difference_as_percent_of_the_mean_size": 6.8, "mean_absolute_difference_in_changes_between_members_as_percent_of_their_mean_size": 19.2}, "ωB97M-V in C-PCM against ωB97M-V": {"on_each_member's_sign": {"agree": 4, "disagree": 0}, "on_each_pair's_order": {"agree": 6, "disagree": 0}, "mean_difference": 7.45, "mean_absolute_difference_as_percent_of_the_mean_size": 12.2, "mean_absolute_difference_in_changes_between_members_as_percent_of_their_mean_size": 20.5}, "CCSD(T) against ωB97M-V": {"on_each_member's_sign": {"agree": 3, "disagree": 0}, "on_each_pair's_order": {"agree": 2, "disagree": 0, "too_close_to_tell": 1}, "mean_difference": 13.8, "mean_absolute_difference_as_percent_of_the_mean_size": 26.5, "mean_absolute_difference_in_changes_between_members_as_percent_of_their_mean_size": 26.0}}}, {"quantity": "the free energy of the whole reaction with the neutral reagent, between separate molecules with no explicit water at 25 °C, in kJ/mol", "methods_and_checks": ["Each cluster is a free molecule, whose name gives the bond that breaks after a dash, or as atoms 1 and 2 of its SMILES, and one step's rate isn't a film's etch rate. The functionals' values are def2-TZVPD single points by PySCF 2.15.1, in SMD water unless another continuum is named, on B3LYP-D4's structures, which a learned potential proposed, and with B3LYP-D4's vibrations. Any CCSD(T) is Psi4 1.11's DLPNO, with MP2's correction to the basis limit and ωB97M-V's solvation. The separate reactants are the cluster alone, and the etchant with its waters, each at 1 mol/L but for water, which is pure.", "Against eight measured equilibria, ωB97M-V's net reactions are 28 kJ/mol (109%) too favourable for the four in which HF replaces a borate's OH, and 6 (47%) off on average for the rest."], "members": [{"member": "Si(OH)₃–OSiH₃", "ωB97M-V": 18.7, "PBE0-D3(BJ)": 20.6, "r²SCAN-D4": 17.8, "LC-ωPBE-D3(BJ)": 22.3, "CCSD(T)": 19.9, "ωB97M-V in C-PCM": 22.3}, {"member": "Si(OH)₂F–OSiH₃", "ωB97M-V": 19.0, "PBE0-D3(BJ)": 20.8, "r²SCAN-D4": 17.4, "LC-ωPBE-D3(BJ)": 22.9, "CCSD(T)": 20.1, "ωB97M-V in C-PCM": 22.5}, {"member": "Si(OH)F₂–OSiH₃", "ωB97M-V": 20.2, "PBE0-D3(BJ)": 22.2, "r²SCAN-D4": 18.4, "LC-ωPBE-D3(BJ)": 24.6, "CCSD(T)": 21.5, "ωB97M-V in C-PCM": 23.7}, {"member": "SiF₃–OSiH₃", "ωB97M-V": 19.6, "PBE0-D3(BJ)": 21.8, "r²SCAN-D4": 17.4, "LC-ωPBE-D3(BJ)": 24.5, "CCSD(T)": 20.9, "ωB97M-V in C-PCM": 22.7}], "agreement": {"margin": 4.0, "all methods": {"on_each_member's_sign": {"agree": 4, "disagree": 0}, "on_each_pair's_order": {"agree": 0, "disagree": 0, "too_close_to_tell": 6}}, "PBE0-D3(BJ) against ωB97M-V": {"on_each_member's_sign": {"agree": 4, "disagree": 0}, "on_each_pair's_order": {"agree": 0, "disagree": 0, "too_close_to_tell": 6}, "mean_difference": 1.98, "mean_absolute_difference_as_percent_of_the_mean_size": 10.2, "mean_absolute_difference_in_changes_between_members_as_percent_of_their_mean_size": null}, "r²SCAN-D4 against ωB97M-V": {"on_each_member's_sign": {"agree": 4, "disagree": 0}, "on_each_pair's_order": {"agree": 0, "disagree": 0, "too_close_to_tell": 6}, "mean_difference": -1.63, "mean_absolute_difference_as_percent_of_the_mean_size": 8.4, "mean_absolute_difference_in_changes_between_members_as_percent_of_their_mean_size": null}, "LC-ωPBE-D3(BJ) against ωB97M-V": {"on_each_member's_sign": {"agree": 4, "disagree": 0}, "on_each_pair's_order": {"agree": 0, "disagree": 0, "too_close_to_tell": 6}, "mean_difference": 4.2, "mean_absolute_difference_as_percent_of_the_mean_size": 21.7, "mean_absolute_difference_in_changes_between_members_as_percent_of_their_mean_size": null}, "CCSD(T) against ωB97M-V": {"on_each_member's_sign": {"agree": 4, "disagree": 0}, "on_each_pair's_order": {"agree": 0, "disagree": 0, "too_close_to_tell": 6}, "mean_difference": 1.22, "mean_absolute_difference_as_percent_of_the_mean_size": 6.3, "mean_absolute_difference_in_changes_between_members_as_percent_of_their_mean_size": null}, "ωB97M-V in C-PCM against ωB97M-V": {"on_each_member's_sign": {"agree": 4, "disagree": 0}, "on_each_pair's_order": {"agree": 0, "disagree": 0, "too_close_to_tell": 6}, "mean_difference": 3.42, "mean_absolute_difference_as_percent_of_the_mean_size": 17.7, "mean_absolute_difference_in_changes_between_members_as_percent_of_their_mean_size": null}}}]}